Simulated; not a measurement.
{"formula": "Sr3GeO5", "space_group": "P4/ncc", "property": "point defect", "of": {"defect": "interstitial Sr"}, "method": {"name": "r²SCAN supercell at one k-point, searched from several starting structures in PBEsol, relaxed in VASP, given its energies by single points in our DFT code, corrected for its size, and set against HSE06's band edges", "program": "VASP 6.6.1 for the supercells' structures, with our DFT code for their energies, our DFT code for the band edges and the permittivity, and pydefect 0.10.1 for the correction", "known_error": "This sort of defect wasn't checked systematically, but donors' levels deeper than 0.1 eV were 0.4 eV from measured ones on average, and anion vacancies' 0.6 eV; formation energies were 0.5 eV off for Schottky and Frenkel pairs, nearly all in halides, and a like calculation of neutral oxygen vacancies was 0.8 eV off. All those tests but the oxygen vacancies' had VASP's energies for the supercells, and not our DFT code's. The cells weren't relaxed again in our DFT code, which would usually change the energies only slightly. A capture's relaxation and emission peak are more sensitive to that."}, "notes": ["Charges from +2 to 0 were calculated, in a supercell of 72 atoms whose images lie 10.0 Å apart. There, at one mean-value k-point, away from Γ, VASP relaxed seven defect structures with PBEsol, and then, with r²SCAN, the best at each charge that the defect held. A relaxation stops, often at its first step in the second functional, once it is predicted to gain under 4 meV more in the first or 8 meV in the second, and that gain is counted. One that runs out of steps may have up to 50 meV left. The size correction (after Kumagai and Oba) uses a static permittivity of 11.0 to 14.0 by axis.", "Only its likeliest places were calculated, so a lower one may have been missed. Only the nearest neighbours are listed, so longer bonds may be left out. HSE06 often makes so wide a gap too narrow, by a few tenths of an eV or, in the widest, by over 2 eV, so levels may lie further from one edge or both than is given, and one just inside the true gap may be missed. The edges' error also passes into the formation energies of charged states, and of those with a shallow or localised carrier.", "The remaining notes are on the crystal's structure and ground state.", "The gap in r²SCAN is typically 20 to 30% too narrow, by our tests."], "caution": "Some of these results are doubtful; see the notes after them.", "structure": {"origin_choice": 2, "cell": {"a": 7.073, "c": 11.117}, "sites": [["Sr", "4c", 0.25, 0.25, -0.0114], ["Sr", "8f", 0.0559, 0.9441, 0.25], ["Ge", "4b", 0.75, 0.25, 0], ["O", "4c", 0.25, 0.25, 0.2079], ["O", "16g", 0.163, 0.5755, 0.4023]], "relaxed_in": "r²SCAN", "starting_structure": "a calculated one from the Materials Project"}, "values": {"host_band_gap_eV": 4.62, "stable_charges": [2, 0], "further_charges_may_be_stable": true, "transition_levels": [{"charges": "+2/0", "above_valence_band_eV": 3.26, "below_conduction_band_eV": 1.36}], "formation_energy_with_fermi_level_at_valence_band_top_eV": {"+2": -0.76, "+1": 2.75, "0": 5.76}, "formation_energy_with_fermi_level_in_mid_gap_eV": 3.86, "growth_for_these_energies": {"favours_the_defect": "most", "chemical_potentials_from_elements_at_0_K_eV": {"Sr": -2.29}, "in_equilibrium_with": ["the phases into which the crystal would decompose, in its place", "elemental Ge", "solid SrO from the Materials Project", "solid Sr₂GeO₄ from the Materials Project"]}, "opposite_growth": {"chemical_potentials_from_elements_at_0_K_eV": {"Sr": -4.85}, "in_equilibrium_with": ["the phases into which the crystal would decompose, in its place", "O₂ gas at 1000 K and 1 bar", "solid SrO from the Materials Project"], "adds_to_formation_energy_eV": 2.56}, "capture_of_a_carrier": {"charge_before": 0, "captures": "hole", "zero_phonon_line_eV": 3.01, "relaxation_energy_eV": 1.33, "mean_phonon_energy_meV": null, "huang_rhys_factor": null, "classical_barrier_to_nonradiative_capture_eV": null, "emission_peak_if_radiative_eV": 1.67, "emission_width_at_300_K_eV": 0.71}}, "ground_state": {"method": "r²SCAN", "program": "our DFT code", "energy_above_hull_meV_per_atom": 6, "magnetic_order": "none"}, "notes_on_the_results": {"notes": ["Aligned by the mean electrostatic potential, HSE06's valence-band top lies 0.75 eV below r²SCAN's, and its conduction-band bottom 0.21 eV above r²SCAN's, whose gap is 3.67 eV with the supercell's settings. Unless it is said below, a deep level stays put while those edges move, so its depth changes by that edge's shift.", "The formation energies and levels are from single points in our DFT code with r²SCAN, at the same k-point, on the structures that VASP relaxed: the perfect cell's and the defect's at charges of +2, +1 and 0. The elements' energies are our DFT code's too, as the chemical potentials are. The structures, the spins, the orbitals that decide which states count and the relaxation that follows a capture are VASP's. So are r²SCAN's own gap and band edges above, and the energy by which the perfect crystal traps a carrier, which therefore compares only roughly with the energies here.", "The level (+2/0) takes more than one electron at once (negative U), and there the charge +1 lies 0.26 eV higher.", "At a charge of +2, it has 6 O at 2.28 to 2.63 Å, 1 Ge at 2.73 Å and 1 Sr at 2.78 Å, and 2 Sr atoms have moved 0.7 to 0.9 Å away from it. At a charge of 0, it has 6 O at 2.35 to 2.71 Å, 1 Sr at 2.83 Å and 1 Ge at 2.83 Å, and 2 Sr atoms have moved 0.9 Å away from it.", "These energies put the crystal 6 meV per atom above its competing phases of other formulas, which is within the functional's error, so it is taken as level with them, which narrows the chemical potentials' range or fixes them. From its element at 0 K, whatever else that would form, it costs 2.29 eV less.", "At a charge of 0 the defect can capture a hole from the valence-band top, which frees 3.01 eV. The atoms then move, and give 1.33 eV to phonons, so the emission peaks at 1.67 eV. Of that relaxation, 0.36 eV is the correction for the cell's size, mostly for the ions' polarisation beyond it. The motion and its forces are only those within the cell. By the forces that set off that motion, the phonons' mean energy is 51 meV, and so the Huang–Rhys factor is 26. That makes the band 0.61 eV wide at half its height in the cold, and 0.71 eV at 300 K. The two states' parabolas cross 0.52 eV up, which is the classical barrier to capture without light. Any error in HSE06's gap passes into these energies. This capture is at the level (+1/0), 3.01 eV above the valence-band top and 1.62 eV below the conduction-band bottom. That isn't among the levels above, since the state at a charge of +1 misses being stable by 0.26 eV where it comes nearest. In that state, with one unpaired electron and 80% of the atoms' spin on one Ge and two O, it has 6 O at 2.34 to 2.60 Å, 1 Ge at 2.78 Å and 1 Sr at 2.80 Å, and 2 Sr atoms have moved 0.8 to 0.9 Å away from it. The atoms' path between the two charges isn't known, so the phonons' energy, the Huang–Rhys factor and the barrier can't be trusted. The hole is taken from its band's edge, though by this method it first traps itself in this crystal, by 0.84 eV, which would lower the zero-phonon line by as much. In our tests in GaN, this method's emission peaks were 0.15 to 0.9 eV too low.", "At a charge of 0 at least one starting structure didn't settle, or rearranged the whole cell, and is left out. No run was made at a negative charge, since the search stops where PBEsol shows no level of the defect's own for more electrons, so such a state isn't ruled out.", "O₂ is taken as no richer than at 1000 K and 1 bar, and all else is at 0 K. With the Fermi level less than 0.38 eV above the valence-band top its energy is below zero, so it would form until it had pushed the Fermi level back.", "The remaining notes are on the crystal's structure and ground state.", "The crystal's relaxation moved far from the starting structure."]}, "run_times": {"this_property": ["Our DFT code, r²SCAN single point (36 atoms, 16 k-points): 11 s on 4 vCPUs (AMD EPYC).", "Our DFT code, HSE06 single point with band energies (36 atoms, 18 k-points, bands at 1 k-point): 2.1 min on 16 vCPUs (AMD EPYC).", "Our DFT code, r²SCAN single point with band energies (36 atoms, 32 k-points, bands at 4 k-points): 17 s on 4 vCPUs (AMD EPYC).", "Our DFT code, r²SCAN DFPT Γ-point phonons, permittivity and Born charges with their ground state (36 atoms, 16 k-points, further k-points of its own for the field's response): 82 s on 16 vCPUs (AMD EPYC).", "pydefect, finite-size charge corrections, 9 runs: 2 s each on 4 vCPUs (Intel Xeon), summing to 18 s.", "Our DFT code, r²SCAN single point, 4 runs (1 k-point): from 25 s (72 atoms) to 60 s (73 atoms) on 4 vCPUs (Intel Xeon), summing to 2.9 min.", "Its runs, timed or not, include those on the perfect crystal, and any on an element, but not those behind its hull of competing phases."]}}